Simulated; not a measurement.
{"formula": "Ba2TaMoN5", "space_group": "Cmc2_1", "property": "spin–orbit splittings at the band edges", "method": {"name": "r²SCAN with spin–orbit coupling", "program": "dft", "known_error": "In our tests on 11 semiconductors with no atom heavier than tellurium, r²SCAN's split-off energies were typically 5% under the measured ones (in Carrier and Wei, arXiv:cond-mat/0403409), while its gaps are usually too narrow, and its spin splittings have had only one test against measurement (Sakano et al., arXiv:1205.3005)."}, "notes": ["The bands, and so the gap, were made self-consistent with spin–orbit coupling, with no atom moved.", "Coordinates of k are in the reciprocal axes of the conventional cell.", "The remaining notes are on the crystal's structure and ground state.", "The gap in r²SCAN is typically 20 to 30% too narrow, by our tests."], "structure": {"cell": {"a": 3.35, "b": 15.751, "c": 11.41}, "sites": [["Ba", "4a", 0, 0.1168, 0], ["Ba", "4a", 0, 0.1358, 0.3551], ["Ta", "4a", 0, 0.2138, 0.6427], ["Mo", "4a", 0, 0.4417, 0.2312], ["N", "4a", 0, 0.0382, 0.6513], ["N", "4a", 0, 0.2932, 0.0395], ["N", "4a", 0, 0.3274, 0.2765], ["N", "4a", 0, 0.3282, 0.6722], ["N", "4a", 0, 0.4968, 0.3649]], "relaxed_in": "r²SCAN", "starting_structure": "a calculated one from the Alexandria database"}, "values": {"r²SCAN_gap_without_the_coupling_eV": 1.74, "r²SCAN_gap_with_the_coupling_eV": 1.71, "valence_top_at": "near k = (0.3, 0.93, 0)", "conduction_bottom_at": "near k = (0.49, 0.53, 0)", "valence_spin_splitting_meV": 43, "conduction_spin_splitting_meV": 15, "conduction_spin_splitting_coefficient_α_eV_Å": 0.35}, "ground_state": {"method": "r²SCAN", "program": "dft", "energy_above_hull_meV_per_atom": 60, "magnetic_order": "none"}, "notes_on_the_results": {"notes": ["Without the coupling, neither edge is a threefold level that lies clear of the other bands, so no split-off energy is given.", "Spins at the valence edge: the band's two branches lie 43 meV apart, with their spins along [1 3 0]. The edge is a valley away from the k-points at which time reversal makes them meet, so it has no linear coefficient.", "Spins at the conduction edge: the band's two branches lie 15 meV apart. The edge lies 0.023 Å⁻¹ from the zone-boundary point k = (0.5, 0.5, 0), where time reversal makes them meet, and 3.6 meV lower than the band there. Near that point they part by 2αk, with a linear coefficient α of 0.35 eV Å roughly along [1 0 0] and next to nothing across it. The spins keep mostly to one axis, along [1 1 0]. Their component along it makes up 99% of their squared length, with each direction of k weighted by its splitting squared. The points that are equivalent to it, or nearly, have other axes, and over them all the share is 94%. Rashba's pattern makes up 45% of the spins' squared length, with the same weights."]}, "run_times": {"this_property": ["r²SCAN+SOC single point with band energies (18 atoms, 40 k-points, with a search for the band edges over many further k-points): 60 s on 16 vCPUs (AMD EPYC)."]}}